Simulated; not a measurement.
{"formula": "Y2MgZr3N6", "space_group": "C2/m", "property": "optical response and colour of a metal", "method": {"name": "r²SCAN", "program": "dft", "known_error": "In our tests on 21 metals, its reflectance near 633 nm missed the measured one by 4 percentage points in the median, but by 19 to 28 in copper, TiN and AuAl₂, and in an earlier test by 38 in VN."}, "notes": ["The spectrum is that of independent particles, without local fields or spin–orbit coupling. The free electrons' damping isn't calculated, but taken as 0.1 eV. The transitions between bands are smeared by 0.1 eV, and their lifetimes, which would smooth peaks and dips, are left out.", "A reflectance is a flat surface's at normal incidence, and the colour is that of its mirror reflection in daylight. They and ε are means over polarisations. The film is free-standing and has that mean ε, and the sunlight is AM1.5G. The sphere is far smaller than the wavelength, and a value for a range is a mean over photon energy. The dip is the lowest clear local minimum from 390 to 750 nm, and its place is only rough.", "The lowest plasmon is taken as the first energy at which ε₁ rises through zero with an ε₂ under 2, or under 5 if that zero is sharp. The strongest peak of energy loss can lie far higher."], "values": {"unscreened_plasma_energy_of_free_electrons_eV": 5.02, "least_unscreened_plasma_energy_over_polarisations_eV": 4.69, "polarisation_of_plasmon_and_onset": "in the direction in which the crystal conducts best", "lowest_plasmon_eV": 2.0, "interband_onset_eV": null, "width_of_clear_window_above_plasmon_eV": 0.82, "reflectance_percent": {"450 nm": 18, "550 nm": 5, "633 nm": 23, "650 nm": 36}, "permittivity_at_633_nm": {"ε1": -0.2, "ε2": 0.94}, "dip_in_reflectance": {"wavelength_nm": 580, "reflectance_percent": 3}, "interband_ε2": {"0.5 eV": 5.0, "0.75 eV": 13, "1 eV": 4.6, "1.25 eV": 2.0, "1.5 eV": 1.1, "2 eV": 0.57, "3 eV": 2.6, "5 eV": 3.6}, "plasmonic_quality_−ε1/ε2_at_633_nm": 0.21, "colour_CIELAB": {"L*": 33, "a*": 32, "b*": -26, "C*": 41}, "sunlight_absorbed_by_an_opaque_piece_percent": 47, "daylight_through_a_10_nm_film_percent": 92, "width_of_hyperbolic_range_eV": 0.0, "absorption_of_a_small_sphere_in_water_um2_per_um3": {"400 to 700 nm": 9.8, "700 to 1350 nm": 32}, "mean_interband_ε2_from_800_to_2500_nm": 5.5}, "structure": {"cell": {"a": 14.396, "b": 3.287, "c": 6.621, "beta": 103.89}, "sites": [["Y", "4i", 0.3359, 0, 0.6723], ["Mg", "2a", 0, 0, 0], ["Zr", "2c", 0, 0, 0.5], ["Zr", "4i", 0.3371, 0, 0.1665], ["N", "4i", 0.1617, 0, 0.5935], ["N", "4i", 0.1671, 0, 0.0693], ["N", "4i", 0.4954, 0, 0.254]], "relaxed_in": "r²SCAN", "starting_structure": "a calculated one from the Alexandria database"}, "ground_state": {"method": "r²SCAN", "program": "dft", "energy_above_hull_meV_per_atom": 33, "magnetic_order": "none"}, "notes_on_the_results": {"notes": ["The free electrons' plasma energy is 5.02 eV (5.3 along b, 5.0 at 11° from a and 4.7 at 25° from c). The plasmon is given for light polarised in the direction in which the crystal conducts best. With the transitions between bands, the lowest plasmon lies at 2.00 eV, where that polarisation's ε₁ rises through zero and ε₂, with the free electrons' part, is 0.76.", "Up to 8 eV, the mean ε₂ of the transitions between bands has local peaks of 15 at 0.7 eV and 5.9 at 3.8 eV. For light polarised in the direction in which the crystal conducts best, the ε₂ of the transitions between bands is already over 1 at 0.3 eV, the lowest energy that is looked at, so no onset is given. But it falls under 1 higher up. Counting only energies below 5 eV, it stays there longest from 1.36 eV, and that stretch ends at 2.82 eV. It stays under 1 from the plasmon up to 2.82 eV, which is a clear window of 0.82 eV.", "At 633 nm, by axis, ε is −0.45 + 1.2i nearly perpendicular to the ab plane, −0.41 + 0.81i along b and 0.27 + 0.77i at 4° from a. Depending on the polarisation, the reflectance runs from 11 to 31%, a contrast of 21 points by the unrounded values.", "Between 0.5 and 5 eV, a small sphere of it in water absorbs with its most prominent peak at 1.67 eV, where its cross-section for each volume is 113 μm² per μm³ and ε is −3.7 + 1.2i for the polarisation that absorbs most. The sphere's plasmon needs ε₁ near −3.5 and a small ε₂.", "From 1.93 eV to 2.00 eV, ε₁ is negative for one polarisation and positive for another. But to count as hyperbolic it has to be larger in size than ε₂ in both, and no such range is 0.05 eV wide. Within that stretch it comes nearest at 1.97 eV, where ε is −0.30 + 0.80i along b and 0.37 + 0.76i at 3° from a."]}, "run_times": {"this_property": ["r²SCAN single point with independent-particle optics (12 atoms, 450 k-points, 124 bands, k·p interpolation between the k-points): 44 s on 16 vCPUs (AMD EPYC)."]}}